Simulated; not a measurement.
{"formula": "GeSi2As3", "space_group": "C2/m", "property": "dielectric response", "method": {"name": "r²SCAN perturbation theory for the field, and r²SCAN+rVV10 finite displacements for the vibrations, at 0 K", "program": "dft", "known_error": "In our tests against measurements, in r²SCAN, electronic permittivities of main-group and closed-shell compounds were typically 4% too high (65 crystals), and static ones under 20 were 4% off (85, mostly measured at room temperature)."}, "notes": ["In our tests on crystals that have gaps under 1.5 eV and no Pb or Bi, the electronic permittivity was up to 40% off.", "The indices and the reflectance, at normal incidence, hold well below the gap and above the vibrations, and the polarisability is by Clausius and Mossotti's relation. A single permittivity is a mean over directions, and the single index and the reflectance follow from the mean electronic permittivity. The principal indices are listed lowest first, and the birefringence is their spread.", "Tensors have x along a and y in the plane of a and b, and a Born tensor is that of the atom at its site's listed position, with a row for each direction of the field. An element's sites are numbered in the structure's order.", "The listed frequencies are harmonic, at Γ and transverse, with each degenerate set given once. Stability away from Γ wasn't calculated."], "caution": "Some of these results are doubtful; see the notes after them.", "values": {"static_permittivity": 11.2, "electronic_permittivity": 10.4, "ionic_permittivity": 0.73, "refractive_index": 3.23, "principal_refractive_indices": [2.936, 3.326, 3.407], "birefringence": 0.471, "reflectance_below_the_gap": 0.278, "electronic_polarisability_Å3_per_formula_unit": 25.2, "static_permittivity_tensor": [[9.52, 0, 1.44], [0, 12.5, 0], [1.44, 0, 11.5]], "electronic_permittivity_tensor": [[9.17, 0, 1.02], [0, 11.6, 0], [1.02, 0, 10.5]], "born_charges_e": [{"site": "Ge", "mean": 1.09, "tensor": [[0.65, 0, 0.58], [0, 1.34, 0], [0.7, 0, 1.29]]}, {"site": "Si1", "mean": 0.96, "tensor": [[0.59, 0, 0.74], [0, 1.54, 0], [0.49, 0, 0.75]]}, {"site": "Si2", "mean": 0.95, "tensor": [[0.04, 0, 0.21], [0, 1.52, 0], [0.35, 0, 1.29]]}, {"site": "As1", "mean": -1.06, "tensor": [[-0.31, 0, -0.23], [0, -1.66, 0], [-0.24, 0, -1.21]]}, {"site": "As2", "mean": -0.82, "tensor": [[-0.19, 0, -0.66], [0, -1.42, 0], [-0.63, 0, -0.86]]}, {"site": "As3", "mean": -1.12, "tensor": [[-0.79, 0, -0.63], [0, -1.32, 0], [-0.68, 0, -1.25]]}], "infrared_active_frequencies_cm-1": [67, 87, 119, 137, 155, 185, 206, 251, 271, 323, 354, 365, 390, 421, 503], "permittivity_that_each_adds": [0.02, 0.0, 0.01, 0.12, 0.02, 0.01, 0.12, 0.07, 0.01, 0.01, 0.04, 0.17, 0.1, 0.01, 0.01], "other_optical_frequencies_cm-1": [64, 69, 88, 99, 100, 113, 127, 162, 183, 254, 260, 294, 302, 352, 368, 403, 410, 508], "highest_polar_longitudinal_frequency_cm-1": 504}, "structure": {"cell": {"a": 16.132, "b": 3.707, "c": 9.63, "beta": 105.05}, "sites": [["Ge", "4i", 0.0682, 0, 0.0923], ["Si", "4i", 0.262, 0, 0.7066], ["Si", "4i", 0.3683, 0, 0.582], ["As", "4i", 0.0388, 0, 0.3325], ["As", "4i", 0.3344, 0, 0.3269], ["As", "4i", 0.3426, 0, 0.9507]], "relaxed_in": "r²SCAN+rVV10", "starting_structure": "a calculated one from the Open Quantum Materials Database"}, "ground_state": {"method": "r²SCAN+rVV10", "program": "dft", "energy_above_hull_meV_per_atom": 0, "magnetic_order": "none"}, "notes_on_the_results": {"notes": ["Light that passes straight through the layers has indices of 3.325 and 3.407, which differ by 0.082. The least direct gap is only 1.22 eV in r²SCAN+rVV10, whose gaps are usually too narrow, so the electronic permittivity and the figures that grow with it may be too large. In our tests r²SCAN's ε∞ was 7% above measurement in GaAs, but 29% in Cu₂O, whose band edge has d states.", "For a field straight across the layers the static permittivity is 8.76. Of the 0.73 that the ions add to the mean permittivity, 0.17 comes from the vibration at 365 cm⁻¹ (kinetic energy 75% Si and 25% As), 0.12 from that at 137 cm⁻¹ (52% Ge and 43% As) and 0.12 from that at 206 cm⁻¹ (77% As and 23% Ge). The polar vibrations' mean frequency, weighted by what each adds and taken over inverse squares, is 222 cm⁻¹. That leaves out those under 137 cm⁻¹, which together add only 0.03.", "The lowest optical vibration's kinetic energy is 68% As, 19% Ge and 13% Si, and the highest one's 95% Si.", "The structure's symmetry forbids piezoelectricity.", "The remaining notes are on the crystal's structure and ground state.", "At its size, the gap in r²SCAN+rVV10 is typically 20 to 40% too narrow, by our tests, and can be under half the real one."]}, "run_times": {"this_property": ["r²SCAN+rVV10 finite-difference Γ-point phonons with their ground state (12 atoms, 96 k-points): 3.0 min on 16 vCPUs (Intel Xeon).", "r²SCAN DFPT permittivity and Born charges with their ground state (12 atoms, 96 k-points, further k-points of its own for the field's response): 91 s on 16 vCPUs (AMD EPYC).", "Together these used 73 vCPU-minutes."]}}